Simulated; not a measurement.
{"formula": "CaTiO3", "space_group": "R-3", "property": "electric field gradients and quadrupole couplings", "method": {"name": "r²SCAN", "program": "dft", "known_error": "In our tests on 74 crystals, 83 quadrupole couplings of various elements lay typically 10% from the measured ones, and within 25% four times in five, though small ones can be far off."}, "notes": ["The gradients are for atoms at rest. Vzz is the tensor's principal value of largest size. A coupling is the size of eQVzz/h, for the isotope's tabulated quadrupole moment Q (Stone, IAEA, INDC(NDS)-0833, 2021).", "The remaining notes are on the crystal's structure and ground state.", "In a wide-gap oxide of Ti, V, Nb, Ta, Mo or W, the gap in r²SCAN is typically 0 to 15% below the measured edge of absorption, by our tests."], "structure": {"cell": {"a": 5.285, "c": 15.009}, "sites": [["Ca", "6c", 0, 0, 0.1369], ["Ti", "6c", 0, 0, 0.3504], ["O", "18f", 0.0099, 0.3986, 0.9252]], "relaxed_in": "r²SCAN", "starting_structure": "a calculated one from the Materials Project"}, "values": {"sites": {"Ca": {"Vzz_1e21_V_per_m2": 0.38, "asymmetry": 0.0, "isotope": "43Ca", "quadrupole_coupling_size_MHz": 0.372, "highest_NQR_line_MHz": 0.08}, "Ti": {"Vzz_1e21_V_per_m2": 1.6, "asymmetry": 0.0, "Vzz_axis": "along c", "isotope": "49Ti", "quadrupole_coupling_size_MHz": 9.53, "highest_NQR_line_MHz": 2.04}, "O": {"Vzz_1e21_V_per_m2": -0.49, "asymmetry": 0.53, "isotope": "17O", "quadrupole_coupling_size_MHz": 0.301, "highest_NQR_line_MHz": 0.086}}}, "measured": ["Measured on CaTiO3 (Pnma): field gradient asymmetry 0.75 (for Ca, by solid-state nuclear magnetic resonance, on a powder).", "Measured on CaTiO3 (Pnma): quadrupole coupling 2.09 MHz (for Ca, for ⁴³Ca, by solid-state nuclear magnetic resonance, on a powder)."], "ground_state": {"method": "r²SCAN", "program": "dft", "energy_above_hull_meV_per_atom": 49, "magnetic_order": "none"}, "notes_on_the_results": {"notes": ["The remaining notes are on the crystal's structure and ground state.", "The crystal lies 49 meV per atom above another structure of this formula, a measured one (COD 1567488) in space group Pnma."]}, "run_times": {"this_property": ["r²SCAN single point with electric field gradients (10 atoms, 7×7×7 k-mesh): 7 s on 4 vCPUs (AMD EPYC)."]}}